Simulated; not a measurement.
{"formula": "Nb2AlC", "space_group": "P6_3/mmc", "property": "sound speeds, the Debye temperature, and rough estimates of the thermal conductivity", "method": {"name": "Christoffel's equation for sound, starting from the crystal as relaxed in SCAN", "program": "VASP 6.6.1", "run_in": "SCAN", "by_quantity": ["Debye temperature, longitudinal speed of sound, transverse speed of sound: SCAN, from the elastic constants"], "in_general": "The elastic constants, from strained cells in the ground state's own method, give the speeds and the Debye temperature. Cahill's model gives the conductivity of a glass, and Slack's formula a rough one for the crystal, with no scattering calculated and the anharmonicity guessed from Poisson's ratio. In our test on 51 measured crystals, with r²SCAN's elastic constants, Slack's was typically off by a factor of 2.6, either way. The ground state's own program gives the stresses. Our own scripts fit the elastic constants to them, and apply the published formulas."}, "values": {"longitudinal_sound_speed_of_a_polycrystal_in_km/s": 7.33, "shear_sound_speed_of_a_polycrystal_in_km/s": 4.31, "Debye_mean_of_the_sound_speeds_in_km/s": 4.76, "highest_sound_speed_in_any_direction_in_km/s": 7.55, "lowest_sound_speed_in_any_direction_in_km/s": 3.89, "acoustic_impedance_of_a_polycrystal_in_MRayl": 47.3, "Debye_temperature_from_the_elastic_constants_in_K": 582, "least_lattice_thermal_conductivity_at_300_K_by_Cahill's_model_in_W/(m_K)": 1.21, "lattice_thermal_conductivity_at_300_K_by_Slack's_formula_in_W/(m_K)": null}, "structure": {"cell": {"a": 3.101, "c": 13.89}, "sites": [["Nb", "4f", "1/3", "2/3", 0.5896], ["Al", "2c", "1/3", "2/3", 0.25], ["C", "2a", 0, 0, 0]], "relaxed_in": "SCAN", "starting_structure": "a calculated one from the Materials Project"}, "notes_on_the_results": {"notes": ["Sound, from the elastic constants by VASP's SCAN: in a polycrystal 7.33 km/s lengthwise and 4.31 in shear, from a bulk modulus of 187 GPa, a shear modulus of 120 GPa and a density of 6.45 g/cm³. Its acoustic impedance is 47.3 MRayl.", "The three waves' speeds in km/s are 7.17, 4.75 and 4.16 along a; 6.89, 4.75 and 4.75 along c. Over all directions they range from 3.89 to 7.55.", "Debye temperature: 582 K, from a mean speed of 4.76 km/s, which is over the single crystal's directions and weights the slowest waves most.", "Cahill's model gives 1.21 W/(m K) at 300 K for the conductivity that its lattice would have as a glass, which is roughly the least that it could have.", "In SCAN it is a metal, whose electrons carry and scatter heat, so Slack's estimate is left out."]}, "run_times": {"this_calculation": ["The learned potential PET-OMat, finite-difference Hessian to precondition DFT's relaxation, 4 runs (8 atoms): 7 to 8 s each on 4 vCPUs (Intel Xeon), summing to 29 s.", "VASP, SCAN relaxation in a fixed cell for the elastic constants, 2 runs (8 atoms, 2,420 k-points): 6.4 min (2 steps) and 11 min (3 steps) on 16 vCPUs (AMD EPYC).", "VASP, SCAN relaxation in a fixed cell for the elastic constants, 2 runs (8 atoms, 2,420 k-points, 3 steps): 20 to 30 min each on 32 vCPUs (AMD EPYC).", "Together these used 31 vCPU-hours."]}}